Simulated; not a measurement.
{"formula": "RbDyZnTe3", "space_group": "Cmcm", "property": "band gap", "method": {"name": "HSE06, without phonons or spin–orbit coupling, but for the values that name the coupling", "program": "our DFT code", "known_error": "In our tests on six semiconductors with 4f electrons in the core, HSE06's gap was narrower than the measured one, mostly an edge of absorption, by 0.35 eV on average and by up to 0.6."}, "notes": ["Real 4f levels can lie within the gap, and absorb light below it.", "Coordinates of k are in the reciprocal axes of the conventional cell.", "The remaining notes are on the crystal's structure and ground state.", "Dy is calculated as trivalent, with its 4f electrons held in the core, so their moment and levels are left out. Its PAW file is pslibrary's, regenerated with an added f projector that was set by agreement with VASP.", "The ground state's values with spin–orbit coupling are our DFT code's without it, plus the changes that VASP finds in r²SCAN, since our DFT code can't add it with our PAW files that hold 4f electrons in the core."], "caution": "The crystal's structure or ground state is in some doubt; see the notes after the results.", "structure": {"cell": {"a": 4.369, "b": 15.958, "c": 11.58}, "sites": [["Rb", "4c", 0, 0.2525, 0.25], ["Dy", "4a", 0, 0, 0], ["Zn", "4c", 0, 0.5389, 0.25], ["Te", "4c", 0, 0.9357, 0.25], ["Te", "8f", 0, 0.3716, 0.5591]], "relaxed_in": "r²SCAN+rVV10", "starting_structure": "a calculated one from the Open Quantum Materials Database"}, "values": {"band_gap_eV": 2.06, "gap_type": "indirect, but nearly direct", "valence_top_at": "Γ", "conduction_bottom_at": "zone-boundary point k = (0, 1, 0)", "least_direct_gap_eV": 2.08, "least_direct_gap_at": "Γ", "band_gap_with_spin_orbit_eV": 1.83, "least_direct_gap_with_spin_orbit_eV": 1.85}, "ground_state": {"method": "r²SCAN+rVV10", "program": "our DFT code", "energy_above_hull_meV_per_atom": 0, "band_gap_eV": 1.69, "band_gap_with_spin_orbit_eV": 1.46, "magnetic_order_without_4f_moments": "none"}, "notes_on_the_results": {"notes": ["The gap with spin–orbit coupling is HSE06's, less the 0.23 eV that the coupling takes from the gap in VASP's r²SCAN on this structure. That is only an estimate, and may be too wide, since VASP's band edges weren't searched for. The least direct gap with it is estimated in the same way. The coupling can't be added in our DFT code, since our PAW files with 4f electrons in the core are only scalar-relativistic.", "The remaining notes are on the crystal's structure and ground state.", "The ground state's band edges weren't searched for again with spin–orbit coupling, so its gap with that may be too wide."]}, "run_times": {"this_property": ["Our DFT code, HSE06 single point with band energies (12 atoms, 24 k-points, bands at 3 k-points): 3.1 min on 16 vCPUs (AMD EPYC)."]}}